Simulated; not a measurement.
{"formula": "SrPdAg", "space_group": "Cmcm", "property": "electric field gradients and quadrupole couplings", "method": {"name": "r²SCAN", "program": "our DFT code", "known_error": "In our tests on 74 crystals, 83 quadrupole couplings of various elements lay typically 10% from the measured ones, and within 25% four times in five, though small ones can be far off."}, "notes": ["The gradients are for atoms at rest. Vzz is the tensor's principal value of largest size. A coupling is the size of eQVzz/h, for the isotope's tabulated quadrupole moment Q (Stone, IAEA, INDC(NDS)-0833, 2021).", "The gradient at Pd is what is left of large parts that cancel. In our repeats of gradients over 0.3 × 10²¹ V/m² that passed our other checks, our DFT code's and VASP's sizes differed by over a quarter at 3 of 36 sites of Pd and 12 of 55 of Pt."], "caution": "Some of these results are doubtful; see the notes after them.", "values": {"sites": {"Sr": {"Vzz_1e21_V_per_m2": -5.57, "asymmetry": 0.23, "isotope": "87Sr", "quadrupole_coupling_size_MHz": 41.1, "highest_NQR_line_MHz": 6.81}, "Pd": {"Vzz_1e21_V_per_m2": 8.3, "asymmetry": 0.81, "Vzz_axis": "along b (towards a neighbouring Sr)", "isotope": "105Pd", "quadrupole_coupling_size_MHz": 132, "highest_NQR_line_MHz": 36.1}, "Ag": {"Vzz_1e21_V_per_m2": 12.1, "asymmetry": 0.19}}}, "structure": {"cell": {"a": 4.52, "b": 10.632, "c": 5.79}, "sites": [["Sr", "4c", 0, 0.3001, 0.25], ["Pd", "4c", 0, 0.5826, 0.25], ["Ag", "4a", 0, 0, 0]], "relaxed_in": "r²SCAN", "starting_structure": "a calculated one from the Alexandria database"}, "ground_state": {"method": "r²SCAN", "program": "our DFT code", "energy_above_hull_meV_per_atom": 36, "magnetic_order": "none"}, "notes_on_the_results": {"notes": ["By Löwdin's projections, Pd's d orbitals hold 9.50 electrons, and dxy + dx²−y² − (dxz + dyz)/2 − dz² is −0.01, with z along the axis of Vzz. These counts move charge from anions to cations, so they compare only between sites with like neighbours, and to about 0.03 electron. A positive imbalance makes Vzz more positive, but uneven p orbitals, which aren't counted, often outweigh it.", "At Sr and Ag, a coarser mesh of k-points may change the gradient by up to a quarter, or by 0.04 × 10²¹ V/m² where it is small.", "Where the asymmetry is near 1, Vzz's sign and axis say little."]}, "run_times": {"this_property": ["Our DFT code, r²SCAN single point with electric field gradients (6 atoms, 2,880 k-points): 14 s on 16 vCPUs (AMD EPYC).", "Our DFT code, r²SCAN single point with electric field gradients (6 atoms, 1,280 k-points): 32 s on 4 vCPUs (AMD EPYC).", "Our DFT code, r²SCAN single point (6 atoms, 672 k-points): 25 s on 4 vCPUs (AMD EPYC).", "Together these used 7.5 vCPU-minutes."]}}